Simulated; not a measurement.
{"formula": "CaIn", "space_group": "Pm-3m", "property": "orbital make-up of the electronic states", "method": {"name": "r²SCAN, with Löwdin's projections of the states", "program": "our DFT code", "known_error": "In our tests on 61 crystals, our DFT code and VASP agreed within 0.05 eV on a centre and 1 point on a share nine times in ten, but another choice of orbitals often changes a share by 10 to 60% of itself, and typically moves a centre by 0.1 eV, or by 0.3 for an early metal's d and 0.7 for a metal's p."}, "notes": ["Our DFT code projects the states on free atoms' orbitals, made orthogonal by Löwdin's method, and our own script averages over energy, so counts and shares are approximate.", "A shell's centre is the mean energy of the middle 80% of its filled states, over all its element's atoms, and its marks are the means around their 10% and 90% points. Its count includes its share of the bonds, so a formally empty shell has one too.", "Energies are from the Fermi level, and states are counted down to −17 eV. A shell may have gaps between its marks, so its centre is a mean and needn't be a level. Weight in a distant band can pull a mark far out, and the centre too.", "Densities of states are of both spins, and are converged to about 5%, except beside narrow peaks and in dips. Those at the Fermi level are averaged over about 0.1 eV, so beside a steep edge they take in its tail.", "The rest of the states lies in shells that aren't named, such as most elements' outer s, or in no orbital, as between the atoms. Most metals' empty p shells aren't projected on, so their neighbours' counts and shares take in part of that weight.", "The empty d shell of Ca is projected on for the shares, and not for the counts.", "The d shell of Ca is wide enough to take in part of the neighbours' states, so its weight at the Fermi level can be too high.", "These states are calculated without spin–orbit coupling, which would split In 5p.", "The remaining notes are on the crystal's structure and ground state.", "A real form can lie above another if it is made at high pressure or temperature. DFT can also misrank two forms, as r²SCAN puts rutile above anatase, and hcp Co above bcc."], "caution": "The crystal's structure or ground state is in some doubt; see the notes after the results.", "values": {"filled_shells": {"In 5s": {"electrons_per_atom": 1.6, "centre_eV": -5.3, "lower_mark_eV": -6.7, "upper_mark_eV": -2.5}, "In 5p": {"electrons_per_atom": 2.7, "centre_eV": -1.57, "lower_mark_eV": -4.4, "upper_mark_eV": -0.4}}, "states_at_the_fermi_level_per_eV_per_atom": 0.43, "mean_states_per_eV_per_atom_in_ranges_from_the_fermi_level": {"−1.5 to 0 eV": 0.59, "−0.3 to 0 eV": 0.45, "0 to 0.3 eV": 0.41, "0 to 1.5 eV": 0.47}, "shares_at_the_fermi_level_percent": {"In 5p": 55, "Ca 3d": 36, "In 5s": 5, "the rest": 4}, "states_at_the_fermi_level_per_eV_per_atom_of_its_element": {"Ca 3d": 0.31, "In 5s": 0.044, "In 5p": 0.47}}, "structure": {"cell": {"a": 3.839}, "sites": [["Ca", "1a", 0, 0, 0], ["In", "1b", 0.5, 0.5, 0.5]], "relaxed_in": "r²SCAN", "starting_structure": "a guess, made by putting other elements into another crystal's structure, and relaxing or resizing it with learned potentials"}, "ground_state": {"method": "r²SCAN", "program": "our DFT code", "energy_above_hull_meV_per_atom": 7, "magnetic_order": "none"}, "notes_on_the_results": {"notes": ["Within 1.5 eV of the Fermi level the density of states, per eV and atom and averaged over about 0.1 eV, is highest (0.97) at the lower end of that range. Within 1.5 eV of the Fermi level it is lowest (0.40) at +0.50 eV.", "The remaining notes are on the crystal's structure and ground state.", "The crystal's relaxation began in space group Pmma with 4 atoms in the primitive cell, and ended within 0.03 Å of the higher symmetry of space group Pm-3m.", "The crystal lies 7 meV per atom above another structure of this formula, one from the Materials Project in space group I4/mmm."]}, "run_times": {"this_property": ["Our DFT code, r²SCAN single point with density of states, 2 runs (2 atoms, 9×9×9 k-mesh, 17×17×17 k-mesh for the density of states): 4 to 5 s each on 4 vCPUs (AMD EPYC).", "Of these, the runs added for the analysis of the shells (methods run: r²SCAN) used 16 vCPU-seconds.", "Of these, the runs added for the analysis of the Fermi level (methods run: r²SCAN) used 20 vCPU-seconds.", "A calculation may also rest on runs that weren't added for it."]}}